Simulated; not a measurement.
{"formula": "Ag4TeO5", "space_group": "C2/c", "property": "elastic stiffness", "method": {"name": "r²SCAN, from the stresses under strains of about 1% with the atoms relaxed, at 0 K", "program": "dft", "known_error": "In our tests of r²SCAN on semiconductors and insulators without moments, the bulk modulus was typically 6% from the measured one (167 crystals), and the shear modulus 4%, mostly too high (57)."}, "notes": ["The constants are the independent ones, in Voigt's notation, with x along a and y in the plane of a and b.", "The first three moduli are a polycrystal's, as Hill's means of Reuss's and Voigt's bounds, and they give the sound speeds and the Debye temperature. The hydrostatic bulk modulus is a single crystal's, in the limit of zero pressure. The minimum conductivity is Cahill's estimate of what vibrations alone would carry in the same solid fully disordered, at high temperature, and isn't the crystal's.", "An elastically stable crystal can still have unstable vibrations.", "The values leave out spin–orbit coupling.", "The remaining notes are on the crystal's structure and ground state.", "r²SCAN puts Cu's and Ag's filled d levels too high, so such a compound's gap is typically 0.8 to 1.5 eV too narrow, and can close."], "caution": "The crystal's structure or ground state is in some doubt; see the notes after the results.", "values": {"bulk_modulus_GPa": 66.4, "shear_modulus_GPa": 12.7, "young_modulus_GPa": 35.8, "poisson_ratio": 0.41, "elastically_stable": true, "elastic_constants_GPa": {"C11": 101, "C12": 68.1, "C13": 48.4, "C22": 94.3, "C23": 52.5, "C33": 77.0, "C44": 12.1, "C55": 15.9, "C66": 7.1, "C15": 5.5, "C25": -3.4, "C35": -3.6, "C46": -2.2}, "density_g_per_cm3": 7.75, "hydrostatic_bulk_modulus_GPa": 64.9, "bulk_modulus_bounds_GPa": [64.9, 67.9], "shear_modulus_bounds_GPa": [11.5, 13.9], "universal_anisotropy_index": 1.1, "bulk_over_shear_modulus": 5.23, "young_moduli_along_x_y_z_GPa": [45.5, 39.6, 44.9], "linear_compressibilities_along_x_y_z_per_TPa": [3.36, 3.45, 8.59], "longitudinal_sound_speed_km_per_s": 3.28, "transverse_sound_speed_km_per_s": 1.28, "mean_sound_speed_km_per_s": 1.45, "debye_temperature_K": 181, "minimum_lattice_thermal_conductivity_W_per_m_K": 0.57}, "structure": {"cell": {"a": 16.045, "b": 6.242, "c": 11.338, "beta": 105.26}, "sites": [["Ag", "4c", 0.25, 0.25, 0], ["Ag", "4e", 0, 0.0795, 0.25], ["Ag", "8f", 0.0625, 0.2319, 0.0284], ["Ag", "8f", 0.0914, 0.3669, 0.754], ["Ag", "8f", 0.2017, 0.1, 0.2306], ["Te", "8f", 0.1499, 0.2761, 0.4947], ["O", "8f", 0.0581, 0.4355, 0.3926], ["O", "8f", 0.0884, 0.1491, 0.6004], ["O", "8f", 0.124, 0.0316, 0.3888], ["O", "8f", 0.1813, 0.4819, 0.1028], ["O", "8f", 0.2392, 0.37, 0.4065]], "relaxed_in": "r²SCAN", "starting_structure": "a calculated one from the Materials Project"}, "ground_state": {"method": "r²SCAN", "program": "dft", "energy_above_hull_meV_per_atom": 10, "magnetic_order": "none"}, "notes_on_the_results": {"notes": ["The remaining notes are on the crystal's structure and ground state.", "The ground state's band edges weren't searched for again with spin–orbit coupling, so its gap with that may be too wide."]}, "run_times": {"this_property": ["r²SCAN relaxation in a fixed cell for the elastic constants, 5 runs (40 atoms, 320 k-points): from 27 s (3 steps) to 92 s (7 steps) on one H100 GPU, summing to 5.8 min.", "r²SCAN relaxation in a fixed cell for the elastic constants, 4 runs (40 atoms, 320 k-points): from 15 min (7 steps) to 37 min (11 steps) on 16 vCPUs, summing to 94 min.", "r²SCAN single point for the elastic constants (40 atoms, 320 k-points): 68 s on 16 vCPUs (AMD EPYC).", "Together these used 25 vCPU-hours and 5.8 min of an H100."]}}